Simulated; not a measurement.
{"material": "amorphous Ca₀.₆Hf₀.₄O₁.₄ on monolayer MoTe₂", "family": "amorphous insulators on monolayer channels", "design": {"channel": "MoTe2", "host": "Ca", "guest": "Hf", "share": 0.4, "nitrogen": 0}, "what": "one periodic stack of amorphous Ca₀.₆Hf₀.₄O₁.₄ and monolayer MoTe₂, with two interfaces", "formula": "Ca36Hf24Mo12H8O88Te24", "method": "A stack is periodic, with one perfect trigonal prismatic sheet of 12 formula units between the two faces of a film of the insulator. The film was melted and quenched alone by the learned potential PET-MAD, with every mass set to 25 u, and four hydrogens on each face, which extra anions balance (two H₂O in an oxide). Restraints kept it within 21 Å, the anions apart, and each hydrogen on an anion near its face. That potential, with D3's dispersion, laid the sheet on the film and set the stack's height. Then r²SCAN+rVV10 relaxed its atoms for up to about eight steps at Γ, and r²SCAN at one other k-point lined up the sheet and the film's middle by the potentials at their atoms. The insulator's edges are medians over 6 cells of the glass alone, which PET-MAD quenched and r²SCAN relaxed. They are from PBE0 with 1/ε∞ of exact exchange, in one snapshot of PET-MAD's zero-point and 300 K vibrations. The sheet is cut from the 2H crystal, as r²SCAN+rVV10 relaxes that. Its edges are the free sheet's in HSE06, each moved as spin–orbit coupling moves r²SCAN's. The code is our DFT code, but for the crystal, the spin–orbit shifts and the glass's ε∞, which are VASP's.", "check_against_measurements": {"summary": "This method failed its check, against 20 barriers for holes by photoemission on MoS₂ and WS₂ of one or more layers. A change of insulator was 1.31 eV off (root mean square), where 0.5 was allowed and predicting no change gives 1.28. The values were 1.0 eV off, and the worst, one each of TiO₂ and ZnO, 2.5 eV. Three changes of channel on silica were 0.95 eV off, against 0.57. Six conduction edges by internal photoemission were from 0.4 eV too low to 1.4 eV too high. These figures are from before hydrogen was tethered to the anions in the melt. The channel's gap, which the barrier for electrons subtracts, is unchecked, as are the density, the permittivity and the bonds.", "properties": {}}, "caveats": ["The barriers rest on the dipoles of the film's faces, which the potential and the assumed amount of hydrogen set, and the standard errors leave that out. The potential feels no long-range field, and nothing keeps a film unpolarised. So a stack's barriers are for the film's middle, between faces whose own can differ by 2 eV. An insulator that is grown on a sheet may meet it quite differently, and its screening of the sheet's gap isn't included.", "A stack has a gap if r²SCAN gives it over 0.3 eV at its one k-point. The others are averaged in, and the mean is unsound if they are the majority.", "By our own rule, a cell is partly crystallised if its cations' strongest Bragg peak is over half a perfect crystal's. Glassy ones have 0.15 to 0.4 of it, and some lie between.", "The hybrid's gaps of these glasses can miss those of real films by about 2 eV either way. Silica's is 9.9 eV against a measured 8.9 (Afanas'ev and Stesmans, 2000).", "The quick quench leaves defects in some films, such as molecules of water, or silicon with under four anions."], "this_stack": {"electron_barrier_ev": 2.759, "hole_barrier_ev": 1.827, "r2scan_gap_at_one_k_point_ev": 1.462}, "mean_of_all_stacks": {"electron_barrier_ev": 2.956, "hole_barrier_ev": 1.628, "percent_with_a_gap": 100.0}, "partly_crystallised": false, "strongest_bragg_peak_of_the_cations": 0.222, "closest_pair_across_without_hydrogen": {"atoms": "Te–O", "angstrom": 2.74}, "hydrogens_on_no_anion": 0, "oxygens_with_two_or_more_hydrogens": 0, "quench_ps": 15.0, "structure_from_learned_potential": {"lattice_angstrom": [[12.271, 0.0, 0.0], [-6.135, 10.627, 0.0], [0.0, 0.0, 25.379]], "sites_fractional": [["Mo", 0.1868, 0.6722, 0.0636], ["Te", 0.8514, 0.333, 0.9949], ["Te", 0.8545, 0.3366, 0.1376], ["Mo", 0.3536, 0.0038, 0.0667], ["Te", 0.0169, 0.6689, 0.9938], ["Te", 0.0165, 0.6668, 0.134], ["Mo", 0.1894, 0.1688, 0.067], ["Te", 0.8521, 0.8365, 0.9958], ["Te", 0.8529, 0.8353, 0.1371], ["Mo", 0.355, 0.5041, 0.0652], ["Te", 0.0226, 0.1699, 0.9956], ["Te", 0.021, 0.1707, 0.134], ["Mo", 0.5228, 0.835, 0.0648], ["Te", 0.1866, 0.5038, 0.9947], ["Te", 0.1886, 0.5077, 0.1338], ["Mo", 0.5213, 0.3356, 0.0689], ["Te", 0.1875, 0.0036, 0.9952], ["Te", 0.186, 0.0006, 0.1379], ["Mo", 0.6858, 0.6689, 0.066], ["Te", 0.3573, 0.3338, 0.9977], ["Te", 0.353, 0.3382, 0.1381], ["Mo", 0.8526, 0.0018, 0.0662], ["Te", 0.5202, 0.6681, 0.9934], ["Te", 0.5202, 0.6687, 0.1367], ["Mo", 0.6871, 0.1685, 0.0673], ["Te", 0.3556, 0.8393, 0.9943], ["Te", 0.3575, 0.8357, 0.1342], ["Mo", 0.851, 0.4996, 0.0651], ["Te", 0.5209, 0.1705, 0.9972], ["Te", 0.5204, 0.1681, 0.1389], ["Mo", 0.0196, 0.837, 0.0657], ["Te", 0.6831, 0.4994, 0.9955], ["Te", 0.6885, 0.5046, 0.1375], ["Mo", 0.0198, 0.3385, 0.0652], ["Te", 0.6885, 0.0041, 0.9952], ["Te", 0.6863, 0.9999, 0.1375], ["Hf", 0.1302, 0.9585, 0.5465], ["Hf", 0.7775, 0.7951, 0.5483], ["Ca", 0.952, 0.6655, 0.8251], ["Ca", 0.3011, 0.2702, 0.586], ["O", 0.9202, 0.1101, 0.675], ["O", 0.8554, 0.7621, 0.379], ["O", 0.4593, 0.761, 0.4826], ["O", 0.5067, 0.469, 0.4707], ["Ca", 0.2428, 0.2997, 0.4567], ["O", 0.714, 0.4545, 0.6316], ["Ca", 0.8168, 0.4369, 0.7207], ["Ca", 0.3692, 0.4271, 0.7458], ["O", 0.5852, 0.6694, 0.5505], ["O", 0.3296, 0.2547, 0.6917], ["Hf", 0.8595, 0.6198, 0.3392], ["O", 0.0036, 0.264, 0.8357], ["Hf", 0.4669, 0.0238, 0.3658], ["Hf", 0.4376, 0.5771, 0.4911], ["O", 0.2203, 0.7252, 0.757], ["O", 0.0795, 0.9581, 0.3623], ["O", 0.1597, 0.9036, 0.8024], ["O", 0.8364, 0.4768, 0.2765], ["Hf", 0.5354, 0.3577, 0.6666], ["Ca", 0.3672, 0.8061, 0.2812], ["O", 0.957, 0.9447, 0.5344], ["Ca", 0.806, 0.3369, 0.5483], ["Hf", 0.1365, 0.6694, 0.6197], ["Ca", 0.037, 0.5144, 0.396], ["Ca", 0.308, 0.8249, 0.5008], ["O", 0.4812, 0.1014, 0.8046], ["O", 0.5163, 0.5414, 0.8107], ["O", 0.4154, 0.4511, 0.3051], ["O", 0.1252, 0.259, 0.7495], ["O", 0.7505, 0.114, 0.4256], ["O", 0.2861, 0.5063, 0.4408], ["O", 0.818, 0.9687, 0.3667], ["Ca", 0.1242, 0.826, 0.7178], ["Ca", 0.1623, 0.8393, 0.398], ["Ca", 0.9923, 0.3478, 0.6501], ["O", 0.124, 0.0622, 0.6169], ["O", 0.4631, 0.2111, 0.6132], ["O", 0.7474, 0.2229, 0.6829], ["Hf", 0.8901, 0.1619, 0.3782], ["O", 0.8018, 0.6312, 0.5353], ["O", 0.2509, 0.4793, 0.8111], ["O", 0.7491, 0.9309, 0.5919], ["O", 0.0485, 0.5454, 0.82], ["Ca", 0.9706, 0.6368, 0.4903], ["O", 0.301, 0.4464, 0.5371], ["O", 0.4286, 0.0367, 0.7022], ["Ca", 0.8862, 0.8986, 0.6893], ["Hf", 0.1617, 0.145, 0.3495], ["O", 0.5823, 0.2135, 0.3601], ["O", 0.3054, 0.9254, 0.3294], ["O", 0.8369, 0.5397, 0.4121], ["O", 0.8937, 0.3284, 0.3634], ["Hf", 0.4452, 0.6636, 0.813], ["O", 0.0389, 0.6641, 0.3434], ["O", 0.3135, 0.9836, 0.5528], ["Ca", 0.695, 0.619, 0.4309], ["O", 0.8833, 0.006, 0.7771], ["Ca", 0.3043, 0.526, 0.6182], ["O", 0.1353, 0.4329, 0.2422], ["O", 0.0461, 0.1592, 0.4117], ["O", 0.2656, 0.8429, 0.6474], ["O", 0.4749, 0.4465, 0.6181], ["O", 0.7391, 0.1145, 0.7843], ["O", 0.5439, 0.0313, 0.274], ["Hf", 0.6924, 0.6518, 0.7733], ["Ca", 0.5351, 0.8285, 0.5683], ["Ca", 0.478, 0.3275, 0.3437], ["O", 0.0232, 0.0462, 0.2825], ["O", 0.2377, 0.6565, 0.5633], ["O", 0.5876, 0.5193, 0.7151], ["O", 0.5458, 0.6711, 0.3923], ["Ca", 0.4095, 0.8027, 0.7008], ["O", 0.3887, 0.9844, 0.4359], ["Ca", 0.1458, 0.9146, 0.2768], ["O", 0.4971, 0.8475, 0.789], ["Hf", 0.1383, 0.1704, 0.6841], ["O", 0.0525, 0.7696, 0.5822], ["O", 0.8583, 0.2077, 0.5875], ["O", 0.2063, 0.578, 0.336], ["Hf", 0.0154, 0.9479, 0.8048], ["O", 0.7088, 0.7899, 0.2865], ["Hf", 0.4108, 0.0279, 0.6222], ["Ca", 0.0143, 0.2177, 0.2551], ["O", 0.1485, 0.3009, 0.6293], ["O", 0.5156, 0.8921, 0.3598], ["Hf", 0.7361, 0.0776, 0.6399], ["O", 0.1073, 0.0992, 0.8472], ["O", 0.9422, 0.4257, 0.4798], ["O", 0.2399, 0.3576, 0.9076], ["O", 0.9311, 0.8184, 0.8662], ["O", 0.371, 0.6169, 0.7397], ["O", 0.98, 0.3806, 0.7382], ["O", 0.2955, 0.1558, 0.2909], ["O", 0.69, 0.7878, 0.7203], ["Ca", 0.9563, 0.9348, 0.4399], ["O", 0.6276, 0.2993, 0.5022], ["Hf", 0.9313, 0.2034, 0.7686], ["Hf", 0.1654, 0.5443, 0.7565], ["O", 0.5994, 0.298, 0.7332], ["O", 0.1494, 0.2959, 0.3232], ["Ca", 0.6045, 0.4519, 0.5433], ["Ca", 0.7429, 0.2621, 0.3006], ["Ca", 0.9714, 0.1075, 0.5798], ["Ca", 0.3151, 0.1102, 0.7666], ["Hf", 0.5941, 0.1257, 0.7428], ["Ca", 0.6712, 0.9494, 0.2957], ["O", 0.7547, 0.8123, 0.4721], ["O", 0.7536, 0.5297, 0.7985], ["Ca", 0.3558, 0.6891, 0.3987], ["Ca", 0.0594, 0.5646, 0.2717], ["O", 0.3427, 0.2843, 0.8075], ["O", 0.3471, 0.7064, 0.8683], ["O", 0.9304, 0.7627, 0.2801], ["O", 0.1872, 0.7634, 0.2411], ["Ca", 0.418, 0.1527, 0.4841], ["Hf", 0.8725, 0.6235, 0.6131], ["Hf", 0.6864, 0.9193, 0.7705], ["Ca", 0.1443, 0.5037, 0.5029], ["O", 0.8329, 0.1428, 0.2977], ["Ca", 0.3379, 0.8755, 0.8223], ["O", 0.9638, 0.5203, 0.5881], ["O", 0.0917, 0.8646, 0.4776], ["Hf", 0.5622, 0.6306, 0.3191], ["O", 0.6473, 0.7712, 0.8196], ["O", 0.8109, 0.7455, 0.6264], ["Hf", 0.2625, 0.4764, 0.297], ["O", 0.56, 0.0164, 0.6024], ["O", 0.6243, 0.9745, 0.7038], ["Ca", 0.7502, 0.3166, 0.4296], ["O", 0.4553, 0.714, 0.6358], ["Hf", 0.1813, 0.2829, 0.8359], ["Ca", 0.6486, 0.8891, 0.4273], ["Ca", 0.5955, 0.6564, 0.6489], ["O", 0.3112, 0.215, 0.3973], ["O", 0.1711, 0.6783, 0.4485], ["O", 0.6576, 0.5359, 0.3374], ["Ca", 0.5542, 0.3613, 0.8154], ["O", 0.1612, 0.5517, 0.6706], ["Hf", 0.8891, 0.8819, 0.3163], ["O", 0.0946, 0.0096, 0.7265], ["O", 0.8919, 0.7737, 0.7635], ["O", 0.4269, 0.6625, 0.2848], ["O", 0.2309, 0.1438, 0.5149], ["O", 0.9746, 0.6409, 0.6791], ["H", 0.1846, 0.7586, 0.2033], ["H", 0.2934, 0.1973, 0.259], ["H", 0.5163, 0.0639, 0.2456], ["H", 0.8022, 0.4967, 0.2461], ["H", 0.2874, 0.4476, 0.9061], ["H", 0.0123, 0.4616, 0.8349], ["H", 0.2669, 0.6353, 0.8778], ["H", 0.94, 0.8487, 0.9018]]}, "structure_after_r2scan": {"lattice_angstrom": [[12.271, 0.0, 0.0], [-6.135, 10.627, 0.0], [0.0, 0.0, 25.379]], "sites_fractional": [["Mo", 0.2174, 0.7192, 0.058], ["Te", 0.8816, 0.3826, 0.9883], ["Te", 0.8835, 0.3847, 0.1309], ["Mo", 0.3806, 0.0507, 0.0598], ["Te", 0.0468, 0.7173, 0.9885], ["Te", 0.0457, 0.7176, 0.1268], ["Mo", 0.2193, 0.2174, 0.0597], ["Te", 0.8795, 0.886, 0.9896], ["Te", 0.8823, 0.8843, 0.1315], ["Mo", 0.3814, 0.5501, 0.0594], ["Te", 0.0481, 0.2161, 0.99], ["Te", 0.0501, 0.2185, 0.128], ["Mo", 0.551, 0.886, 0.059], ["Te", 0.2154, 0.551, 0.9884], ["Te", 0.2172, 0.555, 0.1301], ["Mo", 0.5525, 0.3869, 0.0624], ["Te", 0.2169, 0.0529, 0.9872], ["Te", 0.2151, 0.0497, 0.1311], ["Mo", 0.7168, 0.7166, 0.0603], ["Te", 0.3879, 0.3843, 0.9898], ["Te", 0.3825, 0.3855, 0.1317], ["Mo", 0.8782, 0.0488, 0.0606], ["Te", 0.5498, 0.7169, 0.9887], ["Te", 0.5489, 0.7176, 0.1302], ["Mo", 0.7172, 0.2162, 0.0604], ["Te", 0.3841, 0.887, 0.9877], ["Te", 0.384, 0.8846, 0.1291], ["Mo", 0.8778, 0.5474, 0.0591], ["Te", 0.5503, 0.2198, 0.9905], ["Te", 0.5494, 0.2161, 0.1314], ["Mo", 0.0491, 0.8886, 0.0587], ["Te", 0.7135, 0.5497, 0.9886], ["Te", 0.7181, 0.5527, 0.1327], ["Mo", 0.0502, 0.3877, 0.0596], ["Te", 0.7165, 0.052, 0.9879], ["Te", 0.7143, 0.0493, 0.1319], ["Hf", 0.1231, 0.9469, 0.5482], ["Hf", 0.7718, 0.7828, 0.55], ["Ca", 0.9414, 0.6496, 0.8271], ["Ca", 0.2921, 0.2588, 0.589], ["O", 0.9135, 0.0995, 0.6787], ["O", 0.852, 0.7518, 0.3793], ["O", 0.4529, 0.7462, 0.4844], ["O", 0.4995, 0.462, 0.4739], ["Ca", 0.237, 0.2869, 0.4579], ["O", 0.7066, 0.4434, 0.6334], ["Ca", 0.8076, 0.4245, 0.7226], ["Ca", 0.3591, 0.413, 0.7486], ["O", 0.5794, 0.6595, 0.5543], ["O", 0.3219, 0.2424, 0.6943], ["Hf", 0.8553, 0.6087, 0.3402], ["O", 0.9925, 0.2495, 0.838], ["Hf", 0.462, 0.0127, 0.368], ["Hf", 0.4267, 0.563, 0.4982], ["O", 0.2116, 0.7127, 0.7606], ["O", 0.0751, 0.9505, 0.3623], ["O", 0.158, 0.8989, 0.8041], ["O", 0.833, 0.4653, 0.2769], ["Hf", 0.5274, 0.3465, 0.6686], ["Ca", 0.36, 0.7898, 0.2864], ["O", 0.9502, 0.9344, 0.5355], ["Ca", 0.8003, 0.3261, 0.5505], ["Hf", 0.1298, 0.6594, 0.6214], ["Ca", 0.0386, 0.5007, 0.3955], ["Ca", 0.301, 0.8119, 0.502], ["O", 0.4763, 0.091, 0.8072], ["O", 0.5061, 0.5286, 0.8131], ["O", 0.4115, 0.4399, 0.3007], ["O", 0.1176, 0.2447, 0.7535], ["O", 0.7384, 0.0991, 0.4241], ["O", 0.2782, 0.4932, 0.4452], ["O", 0.811, 0.9559, 0.3665], ["Ca", 0.116, 0.8131, 0.7204], ["Ca", 0.1555, 0.8284, 0.3994], ["Ca", 0.9838, 0.3369, 0.6529], ["O", 0.1166, 0.0518, 0.6186], ["O", 0.4534, 0.1981, 0.6154], ["O", 0.7433, 0.2123, 0.6868], ["Hf", 0.8806, 0.149, 0.3778], ["O", 0.7965, 0.6216, 0.5375], ["O", 0.2423, 0.4689, 0.8138], ["O", 0.7448, 0.9211, 0.5952], ["O", 0.0397, 0.5318, 0.8235], ["Ca", 0.9599, 0.6219, 0.4894], ["O", 0.2891, 0.4323, 0.5423], ["O", 0.4226, 0.0235, 0.7048], ["Ca", 0.8773, 0.8863, 0.6925], ["Hf", 0.155, 0.1382, 0.3484], ["O", 0.5753, 0.2027, 0.3612], ["O", 0.3002, 0.916, 0.3319], ["O", 0.8269, 0.5285, 0.4131], ["O", 0.8873, 0.3172, 0.3643], ["Hf", 0.4341, 0.65, 0.8147], ["O", 0.0345, 0.649, 0.3444], ["O", 0.3066, 0.9695, 0.5549], ["Ca", 0.6827, 0.6078, 0.4288], ["O", 0.8761, 0.9933, 0.7796], ["Ca", 0.2965, 0.5149, 0.6235], ["O", 0.1308, 0.427, 0.2373], ["O", 0.0402, 0.1511, 0.41], ["O", 0.257, 0.8318, 0.6505], ["O", 0.4668, 0.4354, 0.6207], ["O", 0.7303, 0.1006, 0.7882], ["O", 0.5388, 0.0201, 0.2763], ["Hf", 0.6826, 0.6391, 0.7765], ["Ca", 0.5313, 0.82, 0.5702], ["Ca", 0.4706, 0.3149, 0.3413], ["O", 0.0175, 0.0372, 0.2815], ["O", 0.233, 0.6477, 0.5657], ["O", 0.5786, 0.5057, 0.7182], ["O", 0.5434, 0.6638, 0.3859], ["Ca", 0.4025, 0.7916, 0.703], ["O", 0.3839, 0.9738, 0.4381], ["Ca", 0.1457, 0.9071, 0.2781], ["O", 0.4877, 0.8335, 0.7911], ["Hf", 0.1301, 0.1583, 0.6866], ["O", 0.0462, 0.7608, 0.5852], ["O", 0.8508, 0.1963, 0.5904], ["O", 0.2107, 0.5723, 0.3332], ["Hf", 0.0098, 0.9364, 0.8072], ["O", 0.7088, 0.782, 0.2838], ["Hf", 0.4028, 0.0155, 0.6248], ["Ca", 0.0077, 0.2082, 0.2537], ["O", 0.1408, 0.2904, 0.6336], ["O", 0.5053, 0.8768, 0.3613], ["Hf", 0.7298, 0.0654, 0.643], ["O", 0.0929, 0.0845, 0.8534], ["O", 0.9349, 0.4139, 0.4805], ["O", 0.2281, 0.3559, 0.9087], ["O", 0.9308, 0.8055, 0.8691], ["O", 0.3616, 0.6025, 0.7408], ["O", 0.9733, 0.369, 0.7409], ["O", 0.2891, 0.1429, 0.2897], ["O", 0.681, 0.7742, 0.724], ["Ca", 0.9499, 0.9229, 0.4406], ["O", 0.6234, 0.2905, 0.5048], ["Hf", 0.921, 0.1895, 0.7706], ["Hf", 0.1559, 0.532, 0.7591], ["O", 0.5902, 0.2847, 0.7349], ["O", 0.1474, 0.2899, 0.3189], ["Ca", 0.5997, 0.4425, 0.5459], ["Ca", 0.7357, 0.2516, 0.3022], ["Ca", 0.9629, 0.0952, 0.5821], ["Ca", 0.3106, 0.0989, 0.767], ["Hf", 0.5877, 0.1136, 0.7455], ["Ca", 0.665, 0.936, 0.2973], ["O", 0.7466, 0.7983, 0.4734], ["O", 0.7433, 0.5171, 0.8015], ["Ca", 0.3524, 0.6722, 0.4011], ["Ca", 0.0564, 0.5587, 0.27], ["O", 0.3312, 0.269, 0.8104], ["O", 0.3366, 0.6947, 0.8703], ["O", 0.9303, 0.753, 0.2809], ["O", 0.1908, 0.7579, 0.2397], ["Ca", 0.4153, 0.1381, 0.4901], ["Hf", 0.8667, 0.6137, 0.6153], ["Hf", 0.6783, 0.9061, 0.7743], ["Ca", 0.1355, 0.4934, 0.5065], ["O", 0.8261, 0.1321, 0.2976], ["Ca", 0.3312, 0.8666, 0.8247], ["O", 0.9587, 0.5106, 0.5889], ["O", 0.0847, 0.8528, 0.4791], ["Hf", 0.56, 0.6197, 0.3137], ["O", 0.6392, 0.7588, 0.8234], ["O", 0.8038, 0.7342, 0.629], ["Hf", 0.2617, 0.4695, 0.291], ["O", 0.5533, 0.0056, 0.6057], ["O", 0.6193, 0.9632, 0.7069], ["Ca", 0.7439, 0.3085, 0.4305], ["O", 0.4497, 0.7055, 0.6377], ["Hf", 0.1693, 0.2662, 0.8377], ["Ca", 0.6413, 0.8747, 0.4274], ["Ca", 0.5885, 0.6455, 0.6517], ["O", 0.3045, 0.2112, 0.3952], ["O", 0.1641, 0.6649, 0.4495], ["O", 0.6541, 0.5253, 0.3343], ["Ca", 0.5442, 0.3492, 0.8171], ["O", 0.1524, 0.5417, 0.6731], ["Hf", 0.8868, 0.8718, 0.3162], ["O", 0.0861, 0.9967, 0.7287], ["O", 0.8849, 0.7624, 0.7672], ["O", 0.4274, 0.6529, 0.2769], ["O", 0.2271, 0.1326, 0.5167], ["O", 0.9653, 0.6273, 0.6817], ["H", 0.2001, 0.7582, 0.2022], ["H", 0.2855, 0.1842, 0.2579], ["H", 0.5056, 0.0507, 0.2494], ["H", 0.7946, 0.4852, 0.2481], ["H", 0.2571, 0.4425, 0.8995], ["H", 0.0042, 0.4476, 0.8381], ["H", 0.2528, 0.625, 0.8766], ["H", 0.9527, 0.8456, 0.903]]}, "definitions": "The barrier for holes is the channel's valence edge less the insulator's, and that for electrons is the insulator's conduction edge less the channel's. By our own rule, the glass's valence edge passes over one filled level for every 20 anions, which in oxides usually puts it 0.2 to 0.7 eV under the highest, and with nitrogen can put it further. Its conduction edge passes over up to as many empty levels that are spread over fewer than ten atoms.", "run_times": ["r²SCAN and HSE06 on the channel in our DFT code, 2 runs (3 to 12 atoms): 17 to 235 s each on 16 vCPUs (AMD EPYC, Intel Xeon).", "melt, quench and vibrations of the glass with PET-MAD, 6 runs (108 atoms): 1,564 to 2,542 s each on 4 vCPUs (AMD EPYC).", "r²SCAN relaxation of the glass in our DFT code, 6 runs (108 atoms): 190 to 633 s each on 16 vCPUs (AMD EPYC, Intel Xeon).", "levels of the glass in our DFT code, once with HSE06 and twice with dielectric-dependent PBE0, 6 runs (108 atoms): 453 to 905 s each on 16 vCPUs (AMD EPYC, Intel Xeon).", "melt and quench of the film with PET-MAD, 16 runs (156 atoms): 2,237 to 2,769 s each on 4 vCPUs (AMD EPYC).", "relaxation of the sheet on the film with PET-MAD and D3, 16 runs (192 atoms): 594 to 1,136 s each on 4 vCPUs (AMD EPYC).", "r²SCAN+rVV10 relaxation of the stack in our DFT code, 16 runs (192 atoms): 153 to 518 s each on 16 vCPUs (AMD EPYC, Intel Xeon)."]}